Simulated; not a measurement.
{"formula": "La2NICl2", "space_group": "C2/m", "property": "band gap", "method": {"name": "HSE06, without phonons or spin–orbit coupling, but for the values that name the coupling", "program": "dft", "known_error": "In our tests on 150 semiconductors to which it gave 1 to 4 eV, HSE06 missed the measured gap by 0.3 eV on average, and was up to about 1 eV too narrow in ionic ones."}, "notes": ["The change that spin–orbit coupling makes to the gap is from HSE06 made self-consistent with it.", "Coordinates of k are in the reciprocal axes of the conventional cell."], "values": {"band_gap_eV": 2.98, "gap_type": "indirect", "valence_top_at": "zone-boundary point k = (0.5, 0.5, 0)", "conduction_bottom_at": "zone-boundary point k = (1, 0, 0)", "least_direct_gap_eV": 3.2, "least_direct_gap_at": "zone-boundary point k = (1, 0, 0)", "band_gap_with_spin_orbit_eV": 2.97, "least_direct_gap_with_spin_orbit_eV": 3.05}, "structure": {"cell": {"a": 16.007, "b": 4.159, "c": 11.221, "beta": 116.54}, "sites": [["La", "4i", 0.0941, 0, 0.4531], ["La", "4i", 0.3695, 0, 0.2206], ["N", "4i", 0.0717, 0, 0.6484], ["I", "4i", 0.1413, 0, 0.0205], ["Cl", "4i", 0.2728, 0, 0.3903], ["Cl", "4i", 0.4392, 0, 0.7402]], "relaxed_in": "r²SCAN+rVV10", "starting_structure": "a calculated one from the Open Quantum Materials Database"}, "ground_state": {"method": "r²SCAN+rVV10", "program": "dft", "energy_above_hull_meV_per_atom": 55, "band_gap_eV": 2.26, "band_gap_with_spin_orbit_eV": 2.26, "magnetic_order": "none"}, "run_times": {"this_property": ["HSE06 single point with band energies, 2 runs (12 atoms): 14 s (36 k-points, bands at 4 k-points) and 23 s (16 k-points, bands at 1 k-point) on 16 vCPUs.", "HSE06+SOC single point with band energies (12 atoms, 16 k-points, bands at 1 k-point): 1.8 min on 16 vCPUs (Intel Xeon).", "Together these used 39 vCPU-minutes."]}}